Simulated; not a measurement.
{"formula": "HfTiRh", "space_group": "P4/mmm", "property": "Bader charges", "method": {"name": "r²SCAN, with Bader's analysis of the density", "program": "our DFT code", "known_error": "In our tests on over 100 crystals, our DFT code's and VASP's mean charges of an element differed by 0.01 e in the median, and by about 0.3 e at most, in perchlorates, where our DFT code's match a calculation with all the electrons."}, "notes": ["A Bader charge is not an oxidation state: in a salt it's usually smaller, and in an alloy it also counts how the atoms share the space.", "Our own script averages the atoms' charges, and gives any maximum of the density on a bond between two like atoms of a non-metal or metalloid to those atoms.", "Electrons between the atoms, as in an electride, count as an atom's unless the density has a maximum there.", "The values leave out spin–orbit coupling."], "values": {"mean_charges_e": {"Hf": 0.6, "Ti": 1.0, "Rh": -1.6}, "mean_basin_volumes_Å3": {"Hf": 17.4, "Ti": 11.8, "Rh": 21.6}}, "structure": {"cell": {"a": 3.15, "c": 10.231}, "sites": [["Hf", "2g", 0, 0, 0.3344], ["Ti", "2h", 0.5, 0.5, 0.151], ["Rh", "1a", 0, 0, 0], ["Rh", "1d", 0.5, 0.5, 0.5]], "relaxed_in": "r²SCAN", "starting_structure": "a calculated one from the Open Quantum Materials Database"}, "ground_state": {"method": "r²SCAN", "program": "our DFT code", "energy_above_hull_meV_per_atom": 31, "magnetic_order": "none"}, "run_times": {"this_property": ["Our DFT code, r²SCAN single point with Bader charges (6 atoms, 864 k-points): 12 s on 4 vCPUs (AMD EPYC)."]}}